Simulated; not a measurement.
{"formula": "Mn3O4", "space_group": "Pbcm", "property": "relaxed structure and formation energy", "method": {"name": "r²SCAN+U (U = 1.7 eV on Mn)", "program": "dft", "known_error": "On oxides and halides with a U in our tests, it missed measured formation enthalpies by 0.03 eV per atom and volumes by 1% on average. Its competing phases and elements may have used any of our builds. Put on one zero, their energies agreed within 0.13 meV per atom in nine of ten, but about one magnetic run in fifty ended in another state."}, "notes": ["A learned potential took the relaxation's first steps, and DFT finished it. No distortion of lower symmetry was looked for, except any that an order of spins or orbitals brings, so the crystal may be unstable against one.", "The hull is built from a list of measured and predicted phases of these elements, in the same method. Most of those were relaxed by a learned potential and then loosely by DFT, which in a few left the potential's cell as it was.", "The energies of the metals with a U, and of O₂, F₂ and Cl₂, each have a shift that is fitted to measured formation enthalpies.", "A label such as Mn1 counts that element's sites, in the structure's order.", "The measured crystal that matches it was made under high pressure, and may be only metastable at normal pressure.", "The formation energy is relative to Mn's fitted energy and O₂'s fitted energy.", "A real form can lie above another if it is made at high pressure or temperature. DFT can also misrank two forms, as r²SCAN puts rutile above anatase, and hcp Co above bcc.", "Its gap is called direct or indirect in the zone of the magnetic cell, which is twice as large as the crystal's primitive cell and folds its bands.", "In our tests on oxides of divalent Mn or Ni, the gap in r²SCAN with a U was mostly too narrow, by up to 1.8 eV.", "r²SCAN+U can choose the wrong magnetic order, or give one to a crystal that really has none."], "caution": "Some of these results are doubtful; see the notes after them.", "structure": {"cell": {"a": 3.026, "b": 9.818, "c": 9.613}, "sites": [["Mn", "4d", 0.1918, 0.1437, 0.25], ["Mn", "8e", 0.2952, 0.6156, 0.5694], ["O", "4c", 0.125, 0.25, 0], ["O", "4d", 0.3049, 0.7989, 0.25], ["O", "8e", 0.2966, 0.5297, 0.1117]], "relaxed_in": "r²SCAN+U (U = 1.7 eV on Mn)", "before_relaxation": {"source": "a measured one from the Crystallography Open Database", "space_group": "Pbcm", "cell": {"a": 3.024, "b": 9.8, "c": 9.556}, "sites": [["Mn", "4d", 0.1845, 0.1461, 0.25], ["Mn", "8e", 0.2966, 0.6147, 0.5696], ["O", "4c", 0.1204, 0.25, 0], ["O", "4d", 0.3101, 0.8001, 0.25], ["O", "8e", 0.2956, 0.5306, 0.1112]]}}, "values": {"formation_energy_eV_per_atom": -2.019, "energy_above_hull_meV_per_atom": 42, "band_gap_eV": 1.25, "gap_is_direct": false, "least_direct_gap_eV": 1.3, "density_g_per_cm3": 5.32, "volume_Å3_per_atom": 10.2, "magnetic_order": "antiferromagnetic", "kind_of_order_is_decided_in_this_method": true, "net_moment_μB_per_formula_unit": 0.0, "dimensions_of_bonding": 3, "is_polar": false, "nearest_neighbours_Å": {"Mn–O": 1.93}, "neighbours": {"Mn1": "8 O (6 at 2.14 to 2.33 and 2 at 2.63 Å)", "Mn2": "6 O (4 at 1.93 to 1.95 and 2 at 2.29 to 2.32 Å) [MnO₆ octahedron, uneven bonds, angles 82 to 97°]", "O1": "6 Mn (2 at 1.95, 2 at 2.29 and 2 at 2.63 Å, the nearest two 99° apart)", "O2": "4 Mn (2 at 1.93, 1 at 2.14 and 1 at 2.15 Å)", "O3": "5 Mn (2 at 1.93 and 3 at 2.28 to 2.33 Å, the nearest two 98° apart)"}, "shortest_distances_of_other_pairs_Å": {"Mn–Mn": 2.91}, "lowest_mixture_of_other_formulas": [{"formula": "Mn2O3", "space_group": "Pbca", "share_of_atoms": 0.714, "formation_energy_eV_per_atom": -2.018, "structure_is_from": "the Materials Project"}, {"formula": "MnO", "space_group": "Fm-3m", "share_of_atoms": 0.286, "formation_energy_eV_per_atom": -1.97, "structure_is_from": "the Materials Project"}], "energy_above_that_mixture_meV_per_atom": -15}, "measured": ["Measured at an unlisted temperature: a = 3.024 Å, b = 9.800 Å and c = 9.556 Å (Ross et al., American Mineralogist 75, 1249, 1990; COD 9001302). That crystal was made under high pressure. The relaxed volume is 0.8% larger. In the measured cell, the relaxed fractional coordinates put every atom within 0.04 Å of its measured place.", "Measured on Mn3O4 (hausmannite, I41/amd): density 4.7 g/cm³.", "Measured on Mn3O4 (tetragonal, I41/amd): density 4856 kg/m³ (293 K).", "Measured on Mn3O4 (hausmannite, I41/amd): density 4.7 g/cm³ (printed as specific gravity).", "Measured on Mn3O4 (spinel): formation enthalpy -331.4 kcal/mol, or -2.053 eV/atom (298 K).", "Measured on Mn3O4 (I41/amd): formation enthalpy -1387 kJ/mol (298 K).", "Measured on Mn3O4 (body-centred tetragonal, I41/amd): saturation moment per atom 0.264 μB.", "Measured on Mn3O4 (spinel): saturation moment per atom 0.264 μB (4 K).", "Measured on Mn3O4 (I41/amd): volume 11.22 Å³/atom (diffraction).", "Measured on Mn3O4 (I41/amd): volume 11.16 Å³/atom (diffraction).", "Measured on Mn3O4 (I41/amd): volume 11.25 Å³/atom (295 K, diffraction)."], "notes_on_the_results": {"notes": ["Through its 8 O, Mn1 shares faces with 2 Mn, edges with 10 Mn, and corners with 6 Mn. Through its 6 O, Mn2 shares edges with 10 Mn, and corners with 5 Mn (Mn–O–Mn 128 to 171°).", "The crystal lies 42 meV per atom above another structure of this formula, a measured one (COD 9001963) in space group I4_1/amd. That structure has a formation energy of −2.061 eV per atom and 11.3 Å³ per atom, and is listed with 14 atoms in its primitive cell. On its own mesh of k-points, that structure's gap is 1.5 eV in r²SCAN+U (a full calculation may find another magnetic order, and a gap that differs by about 1 eV).", "The relaxed crystal is itself among the listed phases, one from the Materials Project, and the Materials Project or the COD lists a sample in its space group.", "Occupations of the d shells' natural orbitals, out of 1 for each spin, with U = 1.7 eV on Mn: Mn1, majority 1.00, 0.99 × 3, 0.98 and minority 0.09, 0.05 × 2, 0.04, 0.03; Mn2, majority 1.00, 0.99 × 2, 0.97, 0.50 and minority 0.25, 0.13, 0.09, 0.07 × 2.", "The electrons with a U may settle in several states, and this is the lowest that a search found in this cell."]}, "run_times": {"relaxation_and_ground_state": ["The learned potential PET-OMat, first guess at the structure, which DFT may not use (28 atoms): 14 s on 4 vCPUs (AMD EPYC).", "r²SCAN+U single point, 2 runs (28 atoms, 32 k-points, spin-polarised): 33 to 37 s each on 4 vCPUs (AMD EPYC).", "r²SCAN+U single point, 71 runs (spin-polarised): from 12 s (56 atoms, 12 k-points, light settings) to 76 s (28 atoms, 90 k-points, light settings) on 16 vCPUs, summing to 36 min.", "r²SCAN+U search for the lowest filling of the orbitals, 2 runs (spin-polarised, light settings): 86 s (56 atoms, 8 k-points) and 1.9 min (28 atoms, 12 k-points) on 4 vCPUs (AMD EPYC).", "r²SCAN+U relaxation, 2 runs (spin-polarised): 28 s (28 atoms, 90 k-points, 5 steps) and 40 s (56 atoms, 16 k-points, 7 steps) on 16 vCPUs (AMD EPYC).", "r²SCAN+U single point with band energies, 3 runs (56 atoms, 72 k-points, spin-polarised): from 50 s (bands at 15 k-points) to 90 s (bands at 55 k-points) on 16 vCPUs (AMD EPYC), summing to 3.3 min.", "Together these used 11 vCPU-hours."]}}